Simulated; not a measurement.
{"subject": "Diffusion of one Cu adatom on graphene under 1.5% of biaxial tension", "series": ["Adatoms on graphene under 1.5% of biaxial tension, in which the adatom changes", "Cu adatoms on graphene, under strain, in which the biaxial strain changes"], "substrate": "The cell has C₅₀ and one adatom, in 12.46 × 12.46 Å at 60°, and is 15.5 Å high. The sheet is free-standing, with no atom held, and its unstrained r²SCAN+rVV10 lattice constant is 2.455 Å. The clean slab was relaxed in each semilocal method, also from one random shake, which found nothing lower by over 0.02 eV.", "method": {"r²SCAN+rVV10": "Plane-wave PAW in the DFT code, with a cutoff of 450 eV (the middle of a smooth one), 4 × 4 k-points centred on Γ, Gaussian smearing of 0.05 eV extrapolated to zero, and a dipole correction. Spin is collinear, with a free moment. Each site and saddle is converged to 0.03 eV/Å on DFT's own forces, and each saddle's DFT curvature along its path is negative or nearly zero, unless a doubt says otherwise. Forces had an SCF tolerance of 1e-6 eV an atom, which is looser than the default. Each energy had the default, and the program's search for lower electronic states.", "rev-vdW-DF2": "Converged in the same way at its own lattice constant (+0.4%), with a cutoff of 420 eV. Its points began at r²SCAN+rVV10's, and it had no search of its own for other sites or paths.", "PBEsol": "Converged in the same way at its own lattice constant (+0.2%), with a cutoff of 420 eV. Its points began at r²SCAN+rVV10's, and it had no search of its own for other sites or paths.", "search": "The learned potential PET-MAD-S v1.6.0 and then PET-OMAD-S v1.0.0, corrected to this case's 12 r²SCAN+rVV10 points, proposed the structures. From 4 unlike places it found 2 sites and traced 2 paths between sites. Exchange with the surface's atoms isn't covered. Every energy here is DFT's, but which sites a saddle joins, and the stability of each point in other directions, rest on that corrected potential.", "left_out": "The energies have no zero-point or thermal part, and no spin–orbit coupling. The cell is neutral, and the surface has no defects but those named."}, "known_errors": ["Against 87 measured barriers on flat faces, mostly of metals, r²SCAN+rVV10's median error is 26% (0.08 eV), more often too high than too low, which misses our mark of 20%. Between cases that share an adatom or a substrate and differ by over 0.1 eV, it has the right order in 169 of 186 pairs, with a mean error of 47% of the mean difference. The measurements have errors too, and those of different laboratories sometimes differ severalfold. Only 9 of them aren't on metals (Ge(001), Si(001), TiO2(110), graphene), and there the median error is 31% (0.09 eV), or 26% in PBEsol.", "Against 26 measured adsorption energies of metal atoms, nearly all on metals, r²SCAN+rVV10's median error is 26% (0.53 eV; always guessing the measured median gives 15%), and it binds too strongly in 21. That misses our mark of 10%.", "A harder search from other starts, begun on another potential, was made for 10 random cases of this sort. It changed 1 of 8 barriers by over 0.03 eV (+0.03 eV), and 1 more had a value in only one of the searches. Rearranged structures are only met by chance, and it met one over 0.1 eV below the usual search's lowest in none of those cases. In one its lowest site was 0.4 eV (15%) higher.", "In 5 random cases on sheets, a wider cell changed barriers by a mean of 0.01 eV (2% of their mean size) and at most 0.02 eV, and adsorption energies by a mean of 0.03 eV (1% of their mean size) and at most 0.08 eV. In 1 case the larger cell gave no barrier."], "meanings": "An adsorption energy is from the clean slab and the free atom, and is negative where the atom binds. A barrier for hopping is the highest saddle on the lowest route that was found from the adatom's lowest site to a copy of it, less that site's energy. A structure counts as rearranged, and not as a site, if an atom of the slab has left its place, or if the adatom lies over 2 Å below where it would touch the slab from above (by covalent radii).", "energies_eV": {"barrier for hopping, in the easiest direction": {"r²SCAN+rVV10": 0.006, "rev-vdW-DF2": 0.005, "PBEsol": 0.02}, "adsorption energy": {"r²SCAN+rVV10": -0.671, "rev-vdW-DF2": -0.453, "PBEsol": -0.616}}, "agreement_between_methods": ["The barrier for hopping spans 0.015 eV among these 3 methods, or 145% of their mean size.", "The adsorption energy spans 0.218 eV among these 3 methods, or 38% of their mean size.", "They agree on the sign of each energy that more than one of them gives."], "rates_per_second": {"about": "At 25, 100, 250 and 400 °C, for crossing one copy of that saddle from the site that its barrier counts from, by transition-state theory with no tunnelling or recrossing. Every method takes r²SCAN+rVV10's prefactors, which treat the adatom alone, on a held slab, as a quantum harmonic oscillator. The prefactors haven't been checked against measurements, and an error of 0.1 eV in a barrier changes a rate 49-fold at 25 °C and 5.6-fold at 400 °C.", "hopping, in the easiest direction": {"prefactor": "1.1e12, 1.1e12, 1.1e12, 1.1e12 (from vibrations of 0.9, 1.2 and 4.4 THz at the site, and 1.0 and 4.4 THz across the saddle)", "note": "The barrier is under 3 kT from 25 °C in r²SCAN+rVV10, rev-vdW-DF2 and PBEsol. The motion is then no longer by separate hops, and the rate is only a scale.", "r²SCAN+rVV10": "8.7e11, 9.1e11, 9.6e11, 9.9e11", "rev-vdW-DF2": "9.0e11, 9.4e11, 9.8e11, 1.0e12", "PBEsol": "5.0e11, 5.9e11, 7.0e11, 7.8e11", "fastest_over_slowest": "1.8, 1.6, 1.4, 1.3"}}, "routes_in_r²SCAN+rVV10": {"barrier for hopping, in the easiest direction": "Routes of this height span the whole plane. On the corrected potential one of them has 6 moves, of 0.5, 0.4, 0.5, 0.5, 0.4 and 0.5 Å, and advances by (1.2, 2.1) Å."}, "sites_and_saddles_in_r²SCAN+rVV10": {"lowest site": {"place": "a bond's middle", "nearest_neighbours_A": "1 C at 2.13, 1 C at 2.15", "height_over_the_clean_slab's_outermost_atom_A": 2.07, "most_displaced_atom_of_the_slab": "C, by 0.06 Å", "adatom's_Bader_charge_e": 0.15, "adatom's_Hirshfeld_moment_muB": 0.74, "cell's_moment_muB": 0.98, "change_in_the_work_function_eV": -0.04, "atoms_around_the_adatom_A": "Cu 0.00 0.00 0.00; C -0.62 0.36 -2.01; C 0.65 -0.37 -2.01; C -1.87 -0.37 -2.06; C -0.61 1.80 -2.06; C 1.90 0.35 -2.06; C 0.64 -1.82 -2.06; C 0.64 2.51 -2.07; C -1.86 -1.81 -2.07; C 1.89 1.79 -2.07; C -0.61 -2.53 -2.07; C -1.86 2.51 -2.07; C -3.10 0.35 -2.07; C 3.13 -0.37 -2.07; C 1.89 -2.53 -2.07; C -3.10 1.79 -2.07; C 3.13 -1.81 -2.07"}, "saddle of the hop": {"energy_over_the_lowest_site_eV": 0.006, "place": "0.3 Å from the site above C", "nearest_neighbours_A": "1 C at 2.06, 1 C at 2.35", "height_over_the_clean_slab's_outermost_atom_A": 2.1, "most_displaced_atom_of_the_slab": "C, by 0.07 Å", "adatom's_Bader_charge_e": 0.14, "adatom's_Hirshfeld_moment_muB": 0.74, "cell's_moment_muB": 1.0, "change_in_the_work_function_eV": -0.03, "adatom's_rough_share_of_the_motion_along_the_path": 0.97, "atoms_around_the_adatom_A": "Cu 0.00 0.00 0.00; C -0.28 0.18 -2.03; C 0.98 -0.55 -2.06; C -1.54 -0.55 -2.09; C -0.28 1.63 -2.09; C 0.97 -1.99 -2.09; C 2.22 0.18 -2.09; C -1.53 -1.99 -2.10; C 0.97 2.34 -2.10; C -0.28 -2.71 -2.10; C 2.22 1.62 -2.10; C -2.77 0.17 -2.10; C -1.52 2.34 -2.10; C -2.77 1.62 -2.10; C 2.22 -2.70 -2.10; C 3.46 -0.54 -2.10"}}, "clean_surface": {"work_function_eV": {"r²SCAN+rVV10": 4.4, "rev-vdW-DF2": 4.52, "PBEsol": 4.44}}, "free_atom": {"moment_muB": {"r²SCAN+rVV10": 1.0, "rev-vdW-DF2": 1.0, "PBEsol": 1.0}}, "run_times": ["r²SCAN+rVV10 scan of a sheet's lattice constant in the DFT code (2 atoms): 6 s on 8 vCPUs (AMD EPYC).", "r²SCAN+rVV10 relaxation of a clean slab (50 atoms): 68 s on 16 vCPUs (AMD EPYC).", "search for sites and paths on the learned potential PET-MAD-S v1.6.0 (51 atoms): 73 s on 8 vCPUs (AMD EPYC).", "r²SCAN+rVV10 single points that steer the search in the DFT code, 3 runs (51 atoms): 53 to 137 s each on 16 vCPUs (AMD EPYC, Intel Xeon).", "search for sites and paths on the learned potential PET-OMAD-S v1.0.0, corrected to the DFT points so far, 3 runs (51 atoms): 63 to 86 s each on 8 vCPUs (AMD EPYC, Intel Xeon).", "r²SCAN+rVV10 points that settle a minimum, and its search for lower states, in the DFT code, 2 runs (51 atoms): 125 to 196 s each on 16 vCPUs (AMD EPYC).", "r²SCAN+rVV10 points that settle a saddle, and its search for lower states, in the DFT code (51 atoms): 374 s on 16 vCPUs (AMD EPYC).", "r²SCAN+rVV10 single point of a clean slab, with the search for lower states, in the DFT code (50 atoms): 101 s on 16 vCPUs (AMD EPYC 9755).", "r²SCAN+rVV10 states of a free atom in the DFT code (1 atoms): 31 s on 8 vCPUs (AMD EPYC).", "r²SCAN+rVV10 single points for the adatom's vibrations in the DFT code, 2 runs (51 atoms): 178 to 220 s each on 16 vCPUs (AMD EPYC).", "rev-vdW-DF2 scan of a sheet's lattice constant in the DFT code (2 atoms): 8 s on 8 vCPUs (AMD EPYC).", "rev-vdW-DF2 relaxation of a clean slab, 2 runs (50 atoms): 16 to 92 s each on 16 vCPUs (AMD EPYC, AMD EPYC 9755).", "rev-vdW-DF2 single point of a clean slab, with the search for lower states, in the DFT code (50 atoms): 80 s on 16 vCPUs (AMD EPYC 9755).", "rev-vdW-DF2 states of a free atom in the DFT code (1 atoms): 23 s on 8 vCPUs (AMD EPYC).", "rev-vdW-DF2 points that settle a minimum, and its search for lower states, in the DFT code, 2 runs (51 atoms): 177 to 184 s each on 16 vCPUs (AMD EPYC).", "rev-vdW-DF2 points that settle a saddle, and its search for lower states, in the DFT code (51 atoms): 99 s on 16 vCPUs (AMD EPYC).", "PBEsol scan of a sheet's lattice constant in the DFT code (2 atoms): 5 s on 8 vCPUs (AMD EPYC).", "PBEsol relaxation of a clean slab, 2 runs (50 atoms): 7 to 94 s each on 16 vCPUs (AMD EPYC, AMD EPYC 9755).", "PBEsol single point of a clean slab, with the search for lower states, in the DFT code (50 atoms): 57 s on 16 vCPUs (AMD EPYC 9755).", "PBEsol states of a free atom in the DFT code (1 atoms): 11 s on 8 vCPUs (AMD EPYC).", "PBEsol points that settle a minimum, and its search for lower states, in the DFT code, 2 runs (51 atoms): 193 to 203 s each on 16 vCPUs (AMD EPYC).", "PBEsol points that settle a saddle, and its search for lower states, in the DFT code (51 atoms): 207 s on 16 vCPUs (AMD EPYC)."]}